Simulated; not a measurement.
{"formula": "Mn3As", "space_group": "Cmcm", "property": "surface energy and work function", "of": {"face": "(0 0 1)", "termination": "Mn3As, with Mn3As at 1.92 Å beneath it as cut"}, "method": {"name": "r²SCAN on a slab", "program": "dft", "known_error": "In our r²SCAN tests on four faces of Fe and Ni, work functions were 0.25 to 1.0 eV too low, and Fe's mean surface energy matched measurement; other magnets' are untested."}, "notes": ["The slab was started in the crystal's magnetic order, and no other was tried at the face.", "The surface stress is rough: in our test on one face of a metal, it went from 0.8 to 1.9 N/m with the mesh and the thickness.", "The moments are sizes, for each element's outermost atoms, however deep those lie. Each is within a sphere whose radius is about 0.4 of its atom's shortest bond, so a change in that bond at the face changes the value by that alone.", "The cut breaks 25.2 Mn–Mn (2.65 to 2.87 Å) and 18.9 Mn–As (2.60 to 2.75 Å) bonds per nm², for the two new faces together.", "The slab is bare and stoichiometric. A learned potential (PET-OMat) chose its cut and starting positions, from which r²SCAN relaxed it. A reconstruction may have been missed, and no other thickness was tried.", "The remaining notes are on the crystal's structure and ground state.", "r²SCAN can give a metal moments that are too large, or that the real one lacks, and can choose the wrong order.", "r²SCAN's large moments on Mn made several metals' volumes over 5% too large in our tests."], "structure": {"cell": {"a": 3.846, "b": 16.517, "c": 3.85}, "sites": [["Mn", "4c", 0, 0.0562, 0.25], ["Mn", "4c", 0, 0.4448, 0.25], ["Mn", "4c", 0, 0.8148, 0.25], ["As", "4c", 0, 0.6613, 0.25]], "relaxed_in": "r²SCAN", "starting_structure": "a calculated one from the Materials Project", "slab": {"atoms": 24, "thickness_A": 11.6, "surface_cell": {"a": 3.85, "b": 8.48, "gamma": 103.1}}}, "values": {"surface_energy_J_per_m2": 1.15, "work_function_eV": 4.36, "tensile_surface_stress_averaged_over_directions_N_per_m": 1.0, "outer_atoms_move_out_from_slab_middle_A": {"Mn": {"least": -0.24, "greatest": 0.22}, "As": 0.11}, "moment_within_spheres_of_topmost_atoms_μB": {"Mn": 4.08}, "their_moment_within_spheres_in_the_crystal_μB": {"Mn": {"least": 3.44, "greatest": 4}}}, "ground_state": {"method": "r²SCAN", "program": "dft", "energy_above_hull_meV_per_atom": 0, "magnetic_order": "antiferromagnetic"}, "run_times": {"this_property": ["The learned potential PET-OMat, first guess at the structure, which DFT may not use (8 atoms): 7 s on 4 vCPUs (Intel Xeon).", "The learned potential PET-OMat, screening and relaxations of candidate slabs, 3 runs (at most 96 atoms): from 23 s (1 face) to 2.1 min (14 faces) on 16 vCPUs (AMD EPYC), summing to 3.4 min.", "r²SCAN relaxation in a fixed cell (16 atoms, 100 k-points, spin-polarised, cell with vacuum, 4 steps): 5 s on one H100 GPU.", "r²SCAN relaxation in a fixed cell, 2 runs (24 atoms, 50 k-points, spin-polarised, cell with vacuum, 6 steps): 2.9 to 3.5 min each on 16 vCPUs (AMD EPYC).", "r²SCAN single point, 2 runs (spin-polarised): 5 s (16 atoms, 225 k-points, cell with vacuum) and 5 s (8 atoms, 1,800 k-points) on one H100 GPU.", "r²SCAN single point, 4 runs (spin-polarised): from 77 s (8 atoms, 1,785 k-points) to 3.0 min (24 atoms, 105 k-points, cell with vacuum) on 16 vCPUs (AMD EPYC), summing to 8.5 min.", "Together these used 4.9 vCPU-hours and 15 s of an H100.", "These runs were for 3 cuts of its faces together."]}}